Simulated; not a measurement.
{"material": "amorphous Ga₁₂Te₈₈", "nominal_atomic_percent": {"Ga": 12.0, "Te": 88.0}, "how_its_cells_were_made": "A learned potential (a NEP) cooled 6 melts of about 100 atoms (starting temperature 1200 K) at 0.7 K/ps, under 0.3 GPa, and another, PET-MAD, annealed them. VASP, in r²SCAN+rVV10 without spin, then relaxed each glass's atoms and volume at 0 K. The melts were cooled under a load, which was chosen to bring six trial glasses near their measured densities. So fast a quench leaves more disorder than a real glass has, and the composition may really crystallise or unmix.", "cell": "Number 2 of 6. One cell's values scatter about the glass's.", "atoms_in_the_cell": {"Ga": 12, "Te": 88}, "structure": {"method": "A learned potential's quench, last relaxed in r²SCAN+rVV10 by our DFT code.", "cubic_cell_side_angstrom": 15.298, "positions_angstrom": {"Ga": [[6.37, 11.67, 3.57], [11.62, 0.22, 4.88], [15.19, 5.55, 3.44], [9.32, 13.69, 1.47], [9.21, 3.54, 5.93], [4.72, 5.48, 1.21], [3.28, 12.22, 1.53], [7.98, 3.56, 2.71], [11.61, 3.49, 10.17], [5.92, 14.97, 1.63], [13.31, 8.31, 1.74], [11.94, 8.56, 11.84]], "Te": [[4.58, 5.61, 3.8], [1.66, 0.55, 15.22], [9.96, 10.36, 11.36], [6.82, 13.61, 11.71], [12.06, 6.36, 13.23], [1.57, 1.48, 11.01], [4.32, 1.72, 1.58], [10.59, 1.21, 12.92], [15.13, 1.71, 4.77], [11.84, 12.13, 3.48], [2.74, 13.12, 5.34], [0.21, 9.08, 11.47], [12.74, 6.33, 3.29], [3.69, 6.8, 7.01], [6.6, 9.35, 9.03], [0.06, 12.69, 6.08], [9.35, 3.34, 8.64], [12.74, 11.23, 8.55], [15.23, 7.53, 0.13], [5.9, 7.72, 0.48], [7.0, 2.66, 4.94], [11.4, 2.85, 4.63], [6.42, 10.86, 12.21], [13.33, 8.62, 9.58], [14.73, 14.61, 14.13], [0.76, 14.2, 10.16], [6.55, 3.86, 12.12], [2.41, 5.09, 11.05], [2.19, 9.18, 14.08], [1.17, 13.0, 12.65], [13.73, 14.84, 3.48], [3.76, 6.47, 13.08], [7.61, 7.81, 12.15], [3.31, 10.8, 7.43], [12.15, 14.63, 7.31], [10.03, 9.97, 2.7], [6.35, 3.49, 0.59], [0.65, 11.32, 8.42], [9.9, 0.08, 8.79], [9.52, 9.87, 8.69], [9.16, 6.24, 5.59], [3.16, 2.87, 8.62], [2.56, 4.94, 15.12], [0.86, 4.64, 5.73], [6.56, 12.78, 7.74], [11.23, 9.04, 0.32], [0.36, 3.4, 1.96], [8.12, 0.39, 0.31], [7.68, 11.52, 1.2], [9.58, 13.91, 4.1], [11.8, 6.24, 7.21], [3.67, 10.67, 11.96], [14.69, 2.86, 13.32], [6.3, 8.71, 6.27], [8.66, 6.12, 2.88], [0.51, 0.66, 7.36], [12.41, 1.07, 10.81], [13.24, 9.81, 5.44], [5.22, 4.52, 7.66], [11.83, 12.5, 10.98], [7.75, 15.18, 7.04], [1.16, 11.43, 0.21], [1.7, 7.29, 2.5], [8.06, 6.52, 14.53], [6.47, 5.92, 10.24], [8.06, 10.76, 5.38], [15.09, 5.37, 12.08], [2.89, 3.43, 4.26], [11.57, 13.14, 0.34], [9.98, 1.99, 2.11], [9.47, 6.22, 8.84], [1.98, 8.97, 5.01], [10.21, 13.7, 13.26], [15.13, 8.01, 6.47], [5.84, 14.16, 4.1], [13.36, 3.38, 0.35], [10.29, 4.42, 12.28], [2.16, 14.52, 2.36], [3.22, 0.32, 6.95], [3.9, 0.86, 12.4], [5.33, 12.95, 15.29], [13.59, 9.8, 13.48], [14.41, 10.39, 2.99], [4.92, 13.84, 9.74], [3.53, 8.56, 9.28], [13.54, 4.97, 9.22], [4.26, 10.26, 3.0], [5.96, 1.57, 10.65]]}}, "density": {"method": "The volume that VASP's r²SCAN+rVV10 gave after the learned potential's quench.", "known_error": "It was about 4% under the measured density in 32 chalcogenide glasses and films.", "g_per_cm3": 5.6}, "thermal_conductivity": {"method": "Calculated by the harmonic theory of Allen and Feldman, in r²SCAN+rVV10 without spin, by our plane-wave PAW DFT code. That relaxed the cell's atoms again at its volume, to 0.003 eV/Å, and found its force constants by perturbation theory, at 420 eV and Γ. They were interpolated to 4×4×4 wavevectors. The long-ranged forces of the Born charges are left out in this cell, where the filled and empty levels at that k-point, which may be a defect's, lie within 0.5 eV, and the levels there are smeared by 0.05 eV. A mode's diffusivity sums its couplings to the others by the heat flux, and we gave that sum's delta function a Gaussian's standard deviation of 0.27 meV, which is four spacings of the lower half of the modes. The modes have Bose–Einstein statistics, and the structure is frozen at every temperature. Anharmonicity, the long free paths of sound waves, any electrons' heat and a film's interfaces are left out.", "known_error": "It usually reads low, and it failed its check on changes. For about 35 chalcogenide glasses and films at room temperature, it gave a median of about 0.75 of the measured value, and 0.6 to 1.15 for eight in ten. Most bulk selenides read about 0.7, as did Ge₂Sb₂Te₅, the best-measured film, while one laboratory's films and two Te-rich glasses mostly read high. It followed the changes among bulk Ge–Ga–Se glasses, but among like tellurides it did worse than assuming none. Other temperatures are unchecked, and many such glasses soften or crystallise below 600 K.", "at_300_k_w_per_m_k": 0.135, "along_x_y_and_z_at_300_k_w_per_m_k": [0.124, 0.147, 0.136], "by_temperature_w_per_m_k": {"100 K": 0.129, "150 K": 0.133, "200 K": 0.134, "250 K": 0.135, "300 K": 0.135, "400 K": 0.136, "500 K": 0.136, "600 K": 0.136}}, "run_times": ["r²SCAN+rVV10 relaxation, perturbation theory and Allen–Feldman sums in our DFT code (100 atoms): 4,451 s on 16 vCPUs (AMD EPYC)."]}